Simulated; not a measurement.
{"formula": "Sc4AgAl3", "space_group": "Pmmm", "property": "surface energy and work function", "of": {"face": "(0 1 1)", "terminations": ["ScAl, with ScAl at 1.07 Å and ScAl at 2.14 Å beneath it as cut", "ScAg, with ScAl at 1.07 Å beneath it as cut"]}, "method": {"name": "r²SCAN on a slab", "program": "dft", "known_error": "In our r²SCAN tests, work functions were 0.2 eV too low on average and up to 0.7 (37 faces of 16 crystals), and five elements' mean surface energies within 21% of measurement; compounds' are untested."}, "notes": ["The surface stress is rough: in our test on one face of a metal, it went from 0.8 to 1.9 N/m with the mesh and the thickness.", "The cut breaks 21.9 Sc–Al (2.93 to 2.94 Å), 11.0 Sc–Ag (2.94 to 2.95 Å), 11.0 Sc–Sc (3.38 to 3.39 Å) and 5.5 Ag–Al (3.39 Å) bonds per nm², for the two new faces together.", "The slab's two sides differ, so its energy and stress are their means, and any pair of numbers is in the order of the terminations.", "The slab is bare and stoichiometric. A learned potential (PET-OMat) chose its cut and starting positions, from which r²SCAN relaxed it, with its middle held. A reconstruction may have been missed, and no other thickness was tried."], "structure": {"cell": {"a": 3.405, "b": 4.783, "c": 9.588}, "sites": [["Sc", "1a", 0, 0, 0], ["Sc", "1c", 0, 0, 0.5], ["Sc", "2r", 0, 0.5, 0.2508], ["Ag", "1f", 0.5, 0.5, 0], ["Al", "1h", 0.5, 0.5, 0.5], ["Al", "2s", 0.5, 0, 0.2508]], "relaxed_in": "r²SCAN", "starting_structure": "a calculated one from the Alexandria database", "slab": {"atoms": 24, "thickness_A": 12.8, "surface_cell": {"a": 3.41, "b": 10.71, "gamma": 90.0}}}, "values": {"mean_surface_energy_J_per_m2": 1.55, "work_function_eV": [3.6, 3.63], "mean_tensile_surface_stress_averaged_over_directions_N_per_m": 1.9, "outer_atoms_move_out_from_slab_middle_A": [{"Al": -0.14, "Sc": -0.13}, {"Ag": -0.01, "Sc": -0.12}]}, "ground_state": {"method": "r²SCAN", "program": "dft", "energy_above_hull_meV_per_atom": 10, "magnetic_order": "none"}, "notes_on_the_results": {"notes": ["Another cut of this face gives 1.57 J/m², as the mean of its two sides."]}, "run_times": {"this_property": ["The learned potential PET-OMat, first guess at the structure, which DFT may not use (8 atoms): 11 s on 4 vCPUs (Intel Xeon).", "The learned potential PET-OMat, screening and relaxations of candidate slabs, 3 runs (at most 112 atoms): from 19 s (1 face) to 3.1 min (12 faces) on 16 vCPUs (AMD EPYC), summing to 4.2 min.", "r²SCAN relaxation in a fixed cell, 4 runs (cell with vacuum): from 24 s to 80 s (both of those: 24 atoms, 44 k-points, 5 steps) on 16 vCPUs, summing to 3.6 min.", "r²SCAN single point, 7 runs: from 14 s (8 atoms, 1,536 k-points) to 77 s (32 atoms, 100 k-points, cell with vacuum) on 16 vCPUs, summing to 4.0 min.", "Together these used 3.2 vCPU-hours.", "These runs were for 4 cuts of its faces together."]}}